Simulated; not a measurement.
{"formula": "Ni3Al", "space_group": "Pm-3m", "property": "relaxed structure and ground state", "method": {"name": "vdW-DF3-opt2", "program": "VASP 6.6.1", "in_general": "The crystal is relaxed with density functional theory in VASP, a plane-wave PAW code, using vdW-DF3-opt2, a nonlocal van der Waals functional, with spin. DFT starts from a learned potential's guess (PET-MAD or PET-OMat) where that lies near the starting structure, and from the starting structure too where the guess goes far. A few collinear magnetic orders are tried wherever a moment survives, and the relaxation keeps the starting symmetry unless such an order lowers it. All this is at 0 K, for perfectly ordered crystals, without zero-point energy, spin–orbit coupling or a Hubbard U. VASP gives the energies, forces and stresses, and our own optimiser moves the atoms and the cell, with the stress corrected for the finite cutoff.", "caveats": ["This functional's exchange is a GGA's, which makes a magnetic insulator's gap far too narrow, or closes it. In our test rev-vdW-DF2 gave NiCl₂ 1.0 eV, where HSE06 gave 4.2."]}, "notes": ["This functional's exchange is a GGA's, which makes a magnetic insulator's gap far too narrow, or closes it. In our test rev-vdW-DF2 gave NiCl₂ 1.0 eV, where HSE06 gave 4.2."], "caution": "Some of these results are doubtful; see the notes after them.", "structure": {"cell": {"a": 3.541}, "sites": [["Ni", "3c", 0, 0.5, 0.5], ["Al", "1a", 0, 0, 0]], "relaxed_in": "vdW-DF3-opt2", "starting_structure": "a calculated one from the Materials Project", "before_relaxation": {"space_group": "Pm-3m", "cell": {"a": 3.523}, "sites": [["Ni", "3c", 0, 0.5, 0.5], ["Al", "1a", 0, 0, 0]]}}, "values": {"volume_Å3_per_atom": 11.1, "density_g_per_cm3": 7.59, "formation_energy_eV_per_atom": -0.442, "band_gap_eV": 0.0, "magnetic_order": "ferromagnetic", "net_spin_moment_μB_per_formula_unit": 0.71, "largest_atomic_spin_moment_μB": 0.26}, "notes_on_the_results": {"notes": ["Relaxed Ni₃Al: space group Pm-3m, 4 atoms in the primitive cell, 11.10 Å³ per atom, 7.59 g/cm³", "Neighbours: Ni has 8 Ni at 2.50 Å and 4 Al at 2.50 Å [cuboctahedron]. Al has 12 Ni at 2.50 Å [cuboctahedron]. The shortest Al–Al distance is 3.54 Å.", "Formation energy: −0.442 eV per atom, from ferromagnetic fcc Ni (space group Fm-3m) and fcc Al (space group Fm-3m).", "Magnetism: ferromagnetic, with a net moment of 0.71 μB per formula unit (μ₀M = 0.185 T). The moments within atomic spheres, whose radii are about 0.4 of each atom's shortest bond and so grow with it, are Ni 0.26 μB. DFT often gives a metal weak moments that the real one lacks, so these may not be real.", "This is the lowest state found from seven collinear starts. On the structure relaxed from parallel spins, rougher runs with fewer k-points give the states these energies in meV per Ni: parallel, 0; no moments, +5.3. With each relaxed and with the full k-points, the best other state lies 5.0 meV per Ni higher.", "Band gap (vdW-DF3-opt2): none, so it is a metal. The density of states at the Fermi level, averaged over about 0.1 eV, is 0.87 per eV per atom. Its spin polarisation is 56%, in favour of the minority spin."]}, "run_times": {"this_calculation": ["VASP, vdW-DF3-opt2 single point, 10 runs (light settings): from 16 s (4 atoms, 5×5×5 k-mesh, spin-polarised) to 96 s (8 atoms, 250 k-points, spin-polarised) on 16 vCPUs, summing to 8.3 min.", "The learned potential PET-OMat, finite-difference Hessian to precondition DFT's relaxation, 3 runs (4 atoms): 5 to 7 s each on 4 vCPUs (AMD EPYC), summing to 19 s.", "VASP, vdW-DF3-opt2 relaxation, 3 runs (4 atoms, 3 steps): from 76 s (2,916 k-points) to 2.1 min (2,916 k-points, spin-polarised) on 16 vCPUs, summing to 5.3 min.", "VASP, vdW-DF3-opt2 single point with band energies (4 atoms, 2,916 k-points, bands at 118 k-points, spin-polarised): 83 s on 16 vCPUs (AMD EPYC).", "Together these used 4.0 vCPU-hours."]}}